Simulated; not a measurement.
{"material": "I4₁/amd Mo₂N(001) on I4/mmm Hf₃Te₂(001)", "family": "joints between two conductors", "design": {"substrate": "Hf3Te2", "film": "Mo2N", "fit": 1}, "method": "One abrupt interface between two stoichiometric slabs in vacuum, at 0 K, with the film strained to the substrate. Indices are on the axes of each space group's standard setting. Each crystal was relaxed beforehand in r²SCAN+rVV10 in VASP. The learned potential PET-MAD ranked its faces and endings, and with D3 chose the arrangement, and but for magnetic metals and some other magnets set the film's thinning and inner displacements and each slab's far face, which DFT holds as they are. r²SCAN+rVV10 in our DFT code (PAW, 480 eV, dipole correction) relaxed up to 6 Å on each side of the interface, and the same atoms of each slab alone, for up to three pairs of endings. The values are those of the pair with the highest work of separation less the cost of its two cuts, which is the potential's less what the bare slabs gain in DFT.", "check_against_measurements": {"summary": "The works were compared with published values for 30 pairs. The 6 pairs of solid elements, whose values rest on estimated surface energies, were 0.27 J/m² off (root mean square), but the 24 of a metal on a carbide, nitride or boride, mostly measured as liquid drops and then raised by 28% (the median by which the solid metals' calculated surface energies exceed their liquids' measured surface tensions), were 1.3 J/m² too high on average, and their differences hardly beat predicting none (1.15 against 1.26 J/m²). The work functions of 41 faces, nearly all of elements, were 0.31 eV off, and 0.11 eV too low on average. Works between other compounds, and the distance, are unchecked. About a fifth of the library was added after this comparison: most of its magnets, ordered alloys and semimetals, every crystal of over 24 atoms, and those with Pr, Nd or a noble gas.", "properties": {"work of separation": {"bar": "missed, with an error in a change of 1.18 J/m², against a bar of 0.45 and 1.44 for predicting no change", "least_change_taken_as_resolved": "1.45 J/m²"}, "contact potential": {"bar": "missed, with an error in a change of 0.41 eV, against a bar of 0.30 and 0.82 for predicting no change", "least_change_taken_as_resolved": "0.45 eV"}}}, "warnings": ["Nothing tests how far the two crystals would react in time, or whether this interface could be grown. Other faces, endings or oxygen contents can give very different values."], "substrate": {"formula": "Hf3Te2", "space_group": "I4/mmm", "lattice_lengths_A": [3.68, 3.68, 18.276], "face": "(001)", "cells_in_the_ending": 1, "outer_planes_before_relaxing": "Te, Hf at 1.3 Å", "on_the_relaxed_bare_face": "each element's outermost atom lies at a depth of 0.0 Å for Te and 1.3 Å for Hf", "bare_work_function_eV": 4.09}, "film": {"formula": "Mo2N", "space_group": "I4_1/amd", "lattice_lengths_A": [4.255, 4.255, 7.913], "face": "(001)", "cells_in_the_ending": 1, "outer_planes_before_relaxing": "Mo₂N, Mo₂N at 2.1 Å", "on_the_relaxed_bare_face": "each element's outermost atom lies at a depth of 0.0 Å for N and 0.4 Å for Mo", "note": "The lattice lengths are the unstrained crystal's, and the bare levels the strained film's.", "bare_work_function_eV": 3.86}, "fit": "4 cells of Mo₂N(001) on 5 of Hf₃Te₂(001), with [010] along [2-10], in 67.7 Å² and 122 atoms; the film is strained by −3.3% and −3.3% in the plane and +7.1% along its normal", "values": {"work_of_separation_J_per_m2": 0.91, "shortest_distance_across_A": 2.86, "contact_potential_eV": -0.24}, "standard_errors": {}, "definitions": {"work_of_separation_J_per_m2": "The energy to part the interface into two relaxed slabs, with the film still strained.", "shortest_distance_across_A": "The shortest distance between an atom of the substrate and one of the film.", "contact_potential_eV": "The film's work function less the substrate's, on the bare faces that join."}, "search": ["the learned potential PET-MAD, with D3's dispersion, relaxed 32 placings, and has a work of separation of 1.08 J/m² for this one", "Hf₃Te₂ ends, before relaxing and in one cell of its face, in Te, Hf at 1.3 Å", "Mo₂N ends, before relaxing and in one cell of its face, in Mo₂N, Mo₂N at 2.1 Å"], "other_endings": [], "bonding": "shortest distance across 2.86 Å (Mo–Te, the film's atom first); contacts within 1.17 times their covalent radii and 0.7 Å of both atoms' shortest: Mo–Te 11.8 per nm² at 2.86–3.31 Å", "structure": {"cell_A": [[3.68, 7.36, 0.0], [-7.36, 3.68, 0.0], [0.0, 0.0, 43.2]], "symbols": "Te Hf Hf Hf Te Te Hf Hf Hf Te Te Hf Hf Hf Te Te Hf Hf Hf Te Te Hf Hf Hf Te Te Hf Hf Hf Te Te Hf Hf Hf Te Te Hf Hf Hf Te Te Hf Hf Hf Te Te Hf Hf Hf Te Mo N Mo Mo N Mo Mo N Mo Mo N Mo Mo N Mo Mo N Mo Mo N Mo Mo N Mo Mo N Mo Mo N Mo Mo N Mo Mo N Mo Mo N Mo Mo N Mo Mo N Mo Mo N Mo Mo N Mo Mo N Mo Mo N Mo Mo N Mo Mo N Mo Mo N Mo Mo N Mo Mo N Mo", "substrate_atoms": 50, "positions_from_the_learned_potential_A": [[-1.84, 5.52, 7.48], [-3.68, 3.68, 8.8], [-1.84, 5.52, 10.48], [-3.68, 3.68, 12.18], [-1.84, 5.52, 13.5], [-3.68, 3.68, 16.58], [-1.84, 5.52, 17.9], [-3.68, 3.67, 19.62], [-1.83, 5.46, 21.27], [-0.01, 7.32, 22.54], [-1.84, 9.2, 7.48], [-3.68, 7.36, 8.8], [-1.84, 9.2, 10.48], [-3.68, 7.36, 12.18], [-1.84, 9.2, 13.5], [-3.68, 7.36, 16.58], [-1.84, 9.2, 17.9], [-3.64, 7.35, 19.58], [-1.83, 9.24, 21.28], [-3.74, 3.71, 22.73], [-5.52, 5.52, 7.48], [-3.68, 11.04, 8.8], [-5.52, 5.52, 10.48], [-7.36, 3.68, 12.18], [-5.52, 5.52, 13.5], [-7.36, 3.68, 16.58], [-5.52, 5.52, 17.9], [-0.03, 0.03, 19.58], [-5.5, 5.51, 21.27], [-3.6, 7.36, 22.54], [1.84, 5.52, 7.48], [0.0, 3.68, 8.8], [1.84, 5.52, 10.48], [0.0, 3.68, 12.18], [1.84, 5.52, 13.5], [0.0, 3.68, 16.58], [1.84, 5.52, 17.9], [0.0, 3.67, 19.6], [1.84, 5.49, 21.25], [-0.07, 0.04, 22.52], [-1.84, 1.84, 7.48], [0.0, 7.36, 8.8], [-1.84, 1.84, 10.48], [0.0, 7.36, 12.18], [-1.84, 1.84, 13.5], [0.0, 7.36, 16.58], [-1.84, 1.84, 17.9], [-0.01, 7.36, 19.58], [-1.88, 1.87, 21.28], [0.06, 3.63, 22.62], [-6.44, 3.38, 35.35], [-0.93, 0.63, 35.72], [-3.58, 4.25, 35.33], [-3.65, 8.89, 33.55], [-6.4, 3.36, 33.31], [-4.56, 2.45, 33.44], [1.88, 6.12, 31.53], [-3.63, 8.89, 31.36], [-6.4, 3.37, 31.21], [-0.87, 0.61, 29.53], [1.86, 6.14, 29.34], [-5.49, 5.23, 29.27], [-6.43, 3.36, 27.26], [-0.9, 0.62, 27.43], [-3.65, 4.3, 27.17], [-3.63, 8.84, 25.35], [-6.4, 3.3, 25.16], [-4.49, 2.55, 25.34], [-4.6, 7.06, 35.35], [0.91, 4.31, 35.72], [-1.74, 7.93, 35.33], [-5.49, 5.21, 33.55], [-4.56, 7.04, 33.31], [-2.72, 6.13, 33.44], [0.04, 2.44, 31.53], [-5.47, 5.21, 31.36], [-4.56, 7.05, 31.21], [0.98, 4.29, 29.53], [0.02, 2.46, 29.35], [-3.65, 8.9, 29.26], [-4.59, 7.05, 27.27], [0.94, 4.31, 27.43], [-1.83, 7.99, 27.16], [-5.48, 5.18, 25.36], [-4.7, 7.04, 25.16], [-2.79, 6.23, 25.36], [-2.76, 1.54, 35.35], [-4.61, 2.47, 35.72], [0.1, 2.41, 35.33], [0.03, 7.05, 33.55], [-2.72, 1.52, 33.31], [-0.88, 0.61, 33.44], [-1.8, 7.96, 31.53], [0.05, 7.05, 31.36], [-2.72, 1.53, 31.21], [-4.54, 2.44, 29.53], [-1.82, 7.98, 29.35], [-1.81, 3.38, 29.27], [-2.74, 1.54, 27.23], [-4.58, 2.45, 27.43], [0.02, 2.46, 27.17], [0.04, 7.05, 25.34], [-2.71, 1.51, 25.08], [-0.82, 0.68, 25.34], [-0.92, 5.22, 35.35], [-2.77, 6.15, 35.72], [1.94, 6.09, 35.33], [-1.81, 3.37, 33.55], [-0.88, 5.2, 33.31], [0.96, 4.29, 33.44], [-3.64, 4.28, 31.53], [-1.79, 3.37, 31.36], [-0.88, 5.21, 31.21], [-2.71, 6.13, 29.53], [-3.66, 4.3, 29.35], [0.03, 7.07, 29.25], [-0.91, 5.2, 27.23], [-2.73, 6.13, 27.42], [1.87, 6.14, 27.15], [-1.76, 3.34, 25.31], [-1.01, 5.26, 25.08], [0.86, 4.36, 25.34]], "relaxed_positions_A": [[-1.84, 5.52, 7.48], [-3.68, 3.68, 8.8], [-1.84, 5.52, 10.48], [-3.68, 3.68, 12.18], [-1.84, 5.52, 13.5], [-3.68, 3.68, 16.58], [-1.84, 5.52, 17.9], [-3.69, 3.68, 19.62], [-1.83, 5.49, 21.29], [-0.01, 7.33, 22.57], [-1.84, 9.2, 7.48], [-3.68, 7.36, 8.8], [-1.84, 9.2, 10.48], [-3.68, 7.36, 12.18], [-1.84, 9.2, 13.5], [-3.68, 7.36, 16.58], [-1.84, 9.2, 17.9], [-3.66, 7.36, 19.59], [-1.82, 9.23, 21.31], [-3.72, 3.69, 22.75], [-5.52, 5.52, 7.48], [-3.68, 11.04, 8.8], [-5.52, 5.52, 10.48], [-7.36, 3.68, 12.18], [-5.52, 5.52, 13.5], [-7.36, 3.68, 16.58], [-5.52, 5.52, 17.9], [-0.02, 0.01, 19.58], [-5.5, 5.52, 21.3], [-3.6, 7.37, 22.59], [1.84, 5.52, 7.48], [0.0, 3.68, 8.8], [1.84, 5.52, 10.48], [0.0, 3.68, 12.18], [1.84, 5.52, 13.5], [0.0, 3.68, 16.58], [1.84, 5.52, 17.9], [0.01, 3.68, 19.6], [1.84, 5.49, 21.28], [-0.06, 0.05, 22.56], [-1.84, 1.84, 7.48], [0.0, 7.36, 8.8], [-1.84, 1.84, 10.48], [0.0, 7.36, 12.18], [-1.84, 1.84, 13.5], [0.0, 7.36, 16.58], [-1.84, 1.84, 17.9], [-0.01, 7.35, 19.57], [-1.87, 1.86, 21.27], [0.04, 3.63, 22.65], [-6.46, 3.4, 35.39], [-0.95, 0.64, 35.77], [-3.6, 4.27, 35.38], [-3.67, 8.9, 33.59], [-6.41, 3.37, 33.36], [-4.58, 2.46, 33.48], [1.86, 6.13, 31.57], [-3.65, 8.91, 31.41], [-6.41, 3.39, 31.25], [-0.9, 0.62, 29.58], [1.86, 6.14, 29.36], [-5.51, 5.23, 29.32], [-6.42, 3.38, 27.32], [-0.9, 0.64, 27.48], [-3.66, 4.31, 27.19], [-3.65, 8.88, 25.37], [-6.39, 3.35, 25.24], [-4.54, 2.48, 25.37], [-4.62, 7.08, 35.39], [0.89, 4.32, 35.77], [-1.76, 7.95, 35.38], [-5.51, 5.22, 33.59], [-4.57, 7.05, 33.36], [-2.74, 6.14, 33.48], [0.02, 2.45, 31.57], [-5.49, 5.23, 31.41], [-4.57, 7.07, 31.25], [0.94, 4.3, 29.58], [0.02, 2.46, 29.36], [-3.66, 8.91, 29.32], [-4.58, 7.07, 27.33], [0.94, 4.32, 27.48], [-1.83, 7.99, 27.19], [-5.49, 5.22, 25.43], [-4.64, 7.06, 25.25], [-2.76, 6.19, 25.4], [-2.78, 1.56, 35.39], [-4.63, 2.48, 35.77], [0.08, 2.43, 35.38], [0.01, 7.06, 33.59], [-2.73, 1.53, 33.36], [-0.9, 0.62, 33.48], [-1.82, 7.97, 31.57], [0.03, 7.07, 31.41], [-2.73, 1.55, 31.25], [-4.58, 2.46, 29.57], [-1.81, 7.98, 29.39], [-1.81, 3.38, 29.31], [-2.72, 1.56, 27.27], [-4.58, 2.46, 27.46], [0.03, 2.46, 27.15], [0.02, 7.09, 25.41], [-2.7, 1.53, 25.15], [-0.87, 0.59, 25.36], [-0.94, 5.24, 35.39], [-2.79, 6.16, 35.77], [1.92, 6.11, 35.38], [-1.83, 3.38, 33.59], [-0.89, 5.21, 33.36], [0.94, 4.3, 33.48], [-3.66, 4.29, 31.57], [-1.81, 3.39, 31.41], [-0.89, 5.23, 31.25], [-2.74, 6.14, 29.59], [-3.65, 4.31, 29.39], [0.03, 7.06, 29.3], [-0.9, 5.21, 27.26], [-2.73, 6.14, 27.47], [1.88, 6.14, 27.15], [-1.83, 3.4, 25.37], [-0.94, 5.27, 25.15], [0.89, 4.31, 25.36]], "largest_force_eV_per_A": 0.079}, "run_times": ["structure search with the learned potential PET-MAD and D3 (122 atoms): 157 s on 16 vCPUs (Intel Xeon).", "r²SCAN+rVV10 relaxation of a slab in our DFT code, 3 runs (50 to 122 atoms): 44 to 684 s each on 16 vCPUs (Intel Xeon).", "r²SCAN+rVV10 single point of a slab in our DFT code, 3 runs (50 to 122 atoms): 58 to 463 s each on 16 vCPUs (Intel Xeon)."]}